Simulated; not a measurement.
{"formula": "C14H15N5S", "space_group": "P-1", "property": "orbital make-up of the electronic states", "method": {"name": "r²SCAN+rVV10, with Löwdin's projections of the states", "program": "our DFT code", "known_error": "In our tests on 61 crystals, our DFT code and VASP agreed within 0.05 eV on a centre and 1 point on a share nine times in ten, but another choice of orbitals often changes a share by 10 to 60% of itself, and typically moves a centre by 0.1 eV, or by 0.3 for an early metal's d and 0.7 for a metal's p."}, "notes": ["Our DFT code projects the states on free atoms' orbitals, made orthogonal by Löwdin's method, and our own script averages over energy, so counts and shares are approximate.", "A shell's centre is the mean energy of the middle 80% of its filled states, over all its element's atoms, and its marks are the means around their 10% and 90% points. Its count includes its share of the bonds, so a formally empty shell has one too.", "Energies are from the valence-band top, and states are counted down to −12 eV. A shell may have gaps between its marks, so its centre is a mean and needn't be a level. Weight in a distant band can pull a mark far out, and the centre too.", "The shares of the highest filled and the lowest empty state are means over any states that are degenerate with them. Those within 0.3 eV can differ, since a flatter band nearby can outweigh that state.", "The rest of the states lies in shells that aren't named, such as most elements' outer s, or in no orbital, as between the atoms."], "caution": "Some of these results are doubtful; see the notes after them.", "structure": {"cell": {"a": 7.944, "b": 7.956, "c": 10.366, "alpha": 93.88, "beta": 94.86, "gamma": 94.54}, "sites": [["C", "2i", -0.0031, 0.2395, 0.0097], ["C", "2i", 0.0368, 0.5681, 0.2958], ["C", "2i", 0.0575, 0.6304, 0.1762], ["C", "2i", 0.0651, 0.2788, 0.8894], ["C", "2i", 0.1085, 0.3942, 0.6459], ["C", "2i", 0.1651, 0.6995, 0.992], ["C", "2i", 0.2098, 0.2422, 0.8289], ["C", "2i", 0.2289, 0.2993, 0.7064], ["C", "2i", 0.2541, 0.0344, 0.2198], ["C", "2i", 0.2894, 0.7205, 0.8956], ["C", "2i", 0.2863, 0.8312, 0.5488], ["C", "2i", 0.2914, 0.9051, 0.4206], ["C", "2i", 0.3475, 0.5413, 0.1385], ["C", "2i", 0.4192, 0.7054, 0.5687], ["H", "2i", 0.1302, 0.4939, 0.342], ["H", "2i", 0.1286, 0.4392, 0.5516], ["H", "2i", 0.1588, 0.7705, 0.5552], ["H", "2i", 0.2332, 0.7847, 0.8153], ["H", "2i", 0.3033, 0.168, 0.8747], ["H", "2i", 0.3259, 0.5979, 0.8587], ["H", "2i", 0.3052, 0.9341, 0.6257], ["H", "2i", 0.3399, 0.2689, 0.6582], ["H", "2i", 0.3332, 0.4066, 0.107], ["H", "2i", 0.3749, 0.5584, 0.2435], ["H", "2i", 0.4037, 0.7974, 0.9382], ["H", "2i", 0.3995, 0.6013, 0.4932], ["H", "2i", 0.4121, 0.6527, 0.6625], ["H", "2i", 0.4532, 0.6039, 0.0951], ["H", "2i", 0.4534, 0.2346, 0.4358], ["N", "2i", 0.057, 0.1633, 0.1135], ["N", "2i", 0.1947, 0.6206, 0.1015], ["N", "2i", 0.2061, 0.1114, 0.1104], ["N", "2i", 0.3918, 0.954, 0.2304], ["N", "2i", 0.4108, 0.8792, 0.344], ["S", "2i", 0.1378, 0.0268, 0.3569]], "relaxed_in": "r²SCAN+rVV10", "starting_structure": "a measured one from the Crystallography Open Database"}, "values": {"filled_shells": {"C 2p": {"electrons_per_atom": 2.8, "centre_eV": -5.53, "lower_mark_eV": -9.4, "upper_mark_eV": -1.9}, "H 1s": {"electrons_per_atom": 0.7, "centre_eV": -5.88, "lower_mark_eV": -10.1, "upper_mark_eV": -3.8}, "N 2p": {"electrons_per_atom": 3.2, "centre_eV": -4.79, "lower_mark_eV": -9.7, "upper_mark_eV": -0.9}, "S 3p": {"electrons_per_atom": 3.9, "centre_eV": -4.01, "lower_mark_eV": -8.3, "upper_mark_eV": -1.8}}, "shares_within_0.3_eV_of_the_valence_band_top_percent": {"C 2p": 54, "N 2p": 40, "H 1s": 3, "S 3p": 3, "the rest": 1}, "shares_within_0.3_eV_of_the_conduction_band_bottom_percent": {"N 2p": 53, "C 2p": 35, "S 3p": 6, "H 1s": 3, "the rest": 3}, "shares_of_the_highest_filled_state_percent": {"C 2p": 53, "N 2p": 41, "H 1s": 3, "S 3p": 3, "the rest": 1}, "shares_of_the_lowest_empty_state_percent": {"N 2p": 54, "C 2p": 34, "S 3p": 6, "H 1s": 4, "the rest": 3}}, "ground_state": {"method": "r²SCAN+rVV10", "program": "our DFT code", "energy_above_hull_meV_per_atom": 232, "magnetic_order": "none"}, "notes_on_the_results": {"notes": ["What a shell has below the lowest energy that is counted, as in the 2s bands of N, O and F, is left out, so its count can be short. That limit may run through a band here, so the marks and centres of H 1s may depend on it.", "The remaining notes are on the crystal's structure and ground state.", "Its volume ends 8% smaller than in the measured structure from which it began. The calculation leaves out thermal and zero-point expansion.", "In our tests on crystals of molecules, so narrow a gap in r²SCAN+rVV10 was typically 25 to 40% narrower than HSE06's, which may itself be too narrow."]}, "run_times": {"this_property": ["Our DFT code, r²SCAN+rVV10 single point with density of states (70 atoms, 48 k-points, 294-point k-mesh for the density of states): 6.1 min on 16 vCPUs (Intel Xeon)."]}}